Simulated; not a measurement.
{"material": "Im-3m Cr(110) on I4/mmm VNi₃(112)", "family": "joints between two conductors", "design": {"substrate": "VNi3", "film": "Cr", "fit": 1}, "method": "One abrupt interface between two stoichiometric slabs in vacuum, at 0 K, with the film strained to the substrate. Indices are on the axes of each space group's standard setting. Each crystal was relaxed beforehand in r²SCAN+rVV10 in VASP. The learned potential PET-MAD ranked its faces and endings, and with D3 chose the arrangement, and but for magnetic metals and some other magnets set the film's thinning and inner displacements and each slab's far face, which DFT holds as they are. r²SCAN+rVV10 in our DFT code (PAW, 480 eV, dipole correction) relaxed up to 6 Å on each side of the interface, and the same atoms of each slab alone, for up to three pairs of endings. The values are those of the pair with the highest work of separation less the cost of its two cuts, which is the potential's less what the bare slabs gain in DFT.", "check_against_measurements": {"summary": "The works were compared with published values for 30 pairs. The 6 pairs of solid elements, whose values rest on estimated surface energies, were 0.27 J/m² off (root mean square), but the 24 of a metal on a carbide, nitride or boride, mostly measured as liquid drops and then raised by 28% (the median by which the solid metals' calculated surface energies exceed their liquids' measured surface tensions), were 1.3 J/m² too high on average, and their differences hardly beat predicting none (1.15 against 1.26 J/m²). The work functions of 41 faces, nearly all of elements, were 0.31 eV off, and 0.11 eV too low on average. Works between other compounds, and the distance, are unchecked. About a fifth of the library was added after this comparison: most of its magnets, ordered alloys and semimetals, every crystal of over 24 atoms, and those with Pr, Nd or a noble gas.", "properties": {"work of separation": {"bar": "missed, with an error in a change of 1.18 J/m², against a bar of 0.45 and 1.44 for predicting no change", "least_change_taken_as_resolved": "1.45 J/m²"}, "contact potential": {"bar": "missed, with an error in a change of 0.41 eV, against a bar of 0.30 and 0.82 for predicting no change", "least_change_taken_as_resolved": "0.45 eV"}}}, "warnings": ["r²SCAN makes chromium's moments several times too large, and its real order is a spin-density wave, so these values needn't be real chromium's.", "Chromium's calculated lattice constant is 2.3% over the measured one, so the strains aren't real chromium's.", "Nothing tests how far the two crystals would react in time, or whether this interface could be grown. Other faces, endings or oxygen contents can give very different values."], "substrate": {"formula": "VNi3", "space_group": "I4/mmm", "lattice_lengths_A": [3.484, 3.484, 7.109], "face": "(112)", "cells_in_the_ending": 1, "outer_planes_before_relaxing": "VNi₃, VNi₃ at 2.0 Å", "on_the_relaxed_bare_face": "each element's outermost atom lies at a depth of 0.0 Å for Ni and 0.1 Å for V", "bare_work_function_eV": 5.17}, "film": {"formula": "Cr", "space_group": "Im-3m", "lattice_lengths_A": [2.951, 2.951, 2.951], "face": "(110)", "cells_in_the_ending": 1, "outer_planes_before_relaxing": "Cr₂, Cr₂ at 2.1 Å", "space_group_note": "The group is that without the spins. The cell was relaxed in a magnetic order of lower symmetry.", "note": "The lattice lengths are the unstrained crystal's, and the bare levels the strained film's.", "bare_work_function_eV": 4.59}, "fit": "5 cells of Cr(110) on 3 of VNi₃(112), with [1-10] along [11-1], in 63.9 Å² and 132 atoms; the film is strained by +3.6% and +0.2% in the plane and −2.1% along its normal", "values": {"work_of_separation_J_per_m2": 4.97, "shortest_distance_across_A": 2.43, "contact_potential_eV": -0.58}, "standard_errors": {}, "definitions": {"work_of_separation_J_per_m2": "The energy to part the interface into two relaxed slabs, with the film still strained.", "shortest_distance_across_A": "The shortest distance between an atom of the substrate and one of the film.", "contact_potential_eV": "The film's work function less the substrate's, on the bare faces that join."}, "search": ["the learned potential PET-MAD, with D3's dispersion, relaxed 32 placings, and has a work of separation of 5.88 J/m² for this one", "VNi₃ ends, before relaxing and in one cell of its face, in VNi₃, VNi₃ at 2.0 Å", "Cr ends, before relaxing and in one cell of its face, in Cr₂, Cr₂ at 2.1 Å", "the potential has no spin, and was given V in place of Cr", "in the search, magnetic Cr kept its bulk's structure throughout"], "other_endings": [], "bonding": "shortest distance across 2.43 Å (Cr–Ni, the film's atom first); contacts within 1.17 times their covalent radii and 0.7 Å of both atoms' shortest: Cr–Ni 39.1 per nm² at 2.43–3.08 Å, Cr–V 12.5 per nm² at 2.57–3.14 Å", "magnetism": ["bulk Cr is antiferromagnetic, with 2.7 µB on Cr, which came lowest from 3 collinear starts in VASP's r²SCAN before it was relaxed, by 293 meV for each magnetic atom; longer and non-collinear orders weren't tried, and the real crystal's may differ", "in our DFT code's spheres, which differ from VASP's, its magnetic atoms nearest the interface have 2.6 to 2.7 µB on Cr, against 3.1 µB on Cr at the bare face; inside the slab they have 2.6 µB on Cr", "Cr's cells are counted as magnetic ones, and its slab's moments needn't cancel", "with spins started as in the bulk, the joined cell has 0.0 µB, and its parts 0.0"], "moments_of_the_structures_atoms_bohr_magnetons": [0.83, 0.0, -0.05, -0.22, -0.03, 0.06, -0.06, -0.05, 0.01, -0.01, -0.01, 0.01, 0.08, -0.0, 0.01, -0.0, -0.24, 0.07, -0.03, -0.01, 0.09, -0.0, -0.07, 0.09, 0.83, -0.17, -0.22, -0.05, -0.05, 0.06, -0.05, -0.06, 0.01, -0.03, 0.01, -0.01, 0.02, -0.0, -0.0, 0.01, -0.23, -0.02, -0.01, -0.03, -0.02, 0.0, 0.09, -0.08, -0.82, 0.0, 0.04, 0.04, -0.03, -0.04, 0.05, 0.05, -0.04, -0.01, 0.0, 0.0, 0.08, 0.01, -0.0, -0.01, -0.19, 0.07, 0.03, 0.03, 0.11, -0.02, 0.02, 0.03, 3.09, -3.09, 2.57, -2.57, 2.55, -2.55, 2.57, -2.56, 2.54, -2.5, 2.73, -2.65, 3.09, -3.09, 2.57, -2.57, 2.55, -2.55, 2.56, -2.57, 2.51, -2.53, 2.63, -2.73, 3.09, -3.09, 2.57, -2.57, 2.55, -2.55, 2.56, -2.56, 2.51, -2.5, 2.63, -2.65, 3.09, -3.09, 2.57, -2.57, 2.55, -2.55, 2.57, -2.57, 2.54, -2.54, 2.74, -2.68, 3.09, -3.09, 2.57, -2.57, 2.55, -2.55, 2.56, -2.57, 2.5, -2.54, 2.57, -2.69], "structure": {"cell_A": [[4.325, 0.0, 0.0], [0.0, 14.781, 0.0], [0.0, 0.0, 35.84]], "symbols": "V Ni Ni Ni V Ni Ni Ni V Ni Ni Ni V Ni Ni Ni V Ni Ni Ni V Ni Ni Ni V Ni Ni Ni V Ni Ni Ni V Ni Ni Ni V Ni Ni Ni V Ni Ni Ni V Ni Ni Ni V Ni Ni Ni V Ni Ni Ni V Ni Ni Ni V Ni Ni Ni V Ni Ni Ni V Ni Ni Ni Cr Cr Cr Cr Cr Cr Cr Cr Cr Cr Cr Cr Cr Cr Cr Cr Cr Cr Cr Cr Cr Cr Cr Cr Cr Cr Cr Cr Cr Cr Cr Cr Cr Cr Cr Cr Cr Cr Cr Cr Cr Cr Cr Cr Cr Cr Cr Cr Cr Cr Cr Cr Cr Cr Cr Cr Cr Cr Cr Cr", "substrate_atoms": 72, "positions_from_the_learned_potential_A": [[1.66, 2.46, 6.8], [1.64, 0.0, 6.72], [3.8, 1.22, 6.74], [3.8, 3.71, 6.74], [3.04, 14.78, 8.69], [3.06, 2.46, 8.72], [0.9, 3.69, 8.75], [0.9, 1.24, 8.75], [0.14, 2.46, 10.76], [0.13, 0.0, 10.75], [2.3, 1.23, 10.74], [2.3, 3.69, 10.74], [1.53, 0.01, 12.74], [1.52, 2.47, 12.76], [3.66, 3.7, 12.76], [3.68, 1.24, 12.76], [2.89, 2.46, 14.8], [2.93, 0.01, 14.76], [0.76, 1.24, 14.75], [0.7, 3.69, 14.76], [0.07, 14.75, 16.7], [4.23, 2.44, 16.85], [2.02, 3.68, 16.84], [2.12, 1.22, 16.8], [1.66, 7.39, 6.8], [1.64, 4.93, 6.72], [3.8, 6.14, 6.74], [3.8, 8.64, 6.74], [3.04, 4.93, 8.69], [3.06, 7.39, 8.72], [0.9, 8.61, 8.75], [0.9, 6.16, 8.75], [0.14, 7.39, 10.76], [0.13, 4.93, 10.75], [2.3, 6.16, 10.74], [2.3, 8.62, 10.74], [1.49, 4.93, 12.75], [1.52, 7.38, 12.76], [3.68, 8.61, 12.76], [3.66, 6.15, 12.76], [2.89, 7.39, 14.8], [2.83, 4.93, 14.78], [0.7, 6.17, 14.76], [0.76, 8.61, 14.75], [4.17, 4.93, 16.71], [4.25, 7.41, 16.85], [2.14, 8.64, 16.8], [2.03, 6.17, 16.84], [1.66, 12.32, 6.8], [1.64, 9.85, 6.72], [3.8, 11.07, 6.74], [3.8, 13.57, 6.74], [3.04, 9.85, 8.69], [3.06, 12.32, 8.72], [0.9, 13.54, 8.75], [0.9, 11.09, 8.75], [0.14, 12.32, 10.76], [0.13, 9.86, 10.75], [2.3, 11.08, 10.74], [2.3, 13.55, 10.74], [1.53, 9.85, 12.74], [1.55, 12.32, 12.76], [3.7, 13.55, 12.77], [3.71, 11.09, 12.77], [3.01, 12.32, 14.81], [2.94, 9.85, 14.77], [0.83, 11.09, 14.76], [0.83, 13.54, 14.76], [0.08, 9.88, 16.7], [0.22, 12.32, 16.86], [2.34, 13.56, 16.84], [2.34, 11.07, 16.84], [1.1, 0.51, 29.12], [3.26, 1.99, 29.12], [3.26, 0.51, 27.08], [1.1, 1.99, 27.08], [1.1, 0.51, 25.04], [3.26, 1.99, 25.04], [3.26, 0.51, 23.0], [1.1, 1.99, 23.0], [1.1, 0.51, 20.95], [3.26, 1.99, 20.95], [3.26, 0.51, 18.91], [1.1, 1.99, 18.91], [1.1, 3.47, 29.12], [3.26, 4.95, 29.12], [3.26, 3.47, 27.08], [1.1, 4.95, 27.08], [1.1, 3.47, 25.04], [3.26, 4.95, 25.04], [3.26, 3.47, 23.0], [1.1, 4.95, 23.0], [1.1, 3.47, 20.95], [3.26, 4.95, 20.95], [3.26, 3.47, 18.91], [1.1, 4.95, 18.91], [1.1, 6.42, 29.12], [3.26, 7.9, 29.12], [3.26, 6.42, 27.08], [1.1, 7.9, 27.08], [1.1, 6.42, 25.04], [3.26, 7.9, 25.04], [3.26, 6.42, 23.0], [1.1, 7.9, 23.0], [1.1, 6.42, 20.95], [3.26, 7.9, 20.95], [3.26, 6.42, 18.91], [1.1, 7.9, 18.91], [1.1, 9.38, 29.12], [3.26, 10.86, 29.12], [3.26, 9.38, 27.08], [1.1, 10.86, 27.08], [1.1, 9.38, 25.04], [3.26, 10.86, 25.04], [3.26, 9.38, 23.0], [1.1, 10.86, 23.0], [1.1, 9.38, 20.95], [3.26, 10.86, 20.95], [3.26, 9.38, 18.91], [1.1, 10.86, 18.91], [1.1, 12.34, 29.12], [3.26, 13.81, 29.12], [3.26, 12.34, 27.08], [1.1, 13.81, 27.08], [1.1, 12.34, 25.04], [3.26, 13.81, 25.04], [3.26, 12.34, 23.0], [1.1, 13.81, 23.0], [1.1, 12.34, 20.95], [3.26, 13.81, 20.95], [3.26, 12.34, 18.91], [1.1, 13.81, 18.91]], "relaxed_positions_A": [[1.66, 2.46, 6.8], [1.64, 0.0, 6.72], [3.8, 1.22, 6.74], [3.8, 3.71, 6.74], [3.04, 14.78, 8.69], [3.06, 2.46, 8.72], [0.9, 3.69, 8.75], [0.9, 1.24, 8.75], [0.14, 2.46, 10.76], [0.13, 0.0, 10.75], [2.3, 1.23, 10.74], [2.3, 3.69, 10.74], [1.53, 0.01, 12.73], [1.52, 2.47, 12.75], [3.67, 3.7, 12.76], [3.68, 1.24, 12.76], [2.89, 2.47, 14.81], [2.93, 0.01, 14.76], [0.75, 1.25, 14.75], [0.71, 3.7, 14.77], [0.07, 14.76, 16.69], [4.25, 2.46, 16.81], [2.06, 3.69, 16.83], [2.14, 1.21, 16.78], [1.66, 7.39, 6.8], [1.64, 4.93, 6.72], [3.8, 6.14, 6.74], [3.8, 8.64, 6.74], [3.04, 4.93, 8.69], [3.06, 7.39, 8.72], [0.9, 8.61, 8.75], [0.9, 6.16, 8.75], [0.14, 7.39, 10.76], [0.13, 4.93, 10.75], [2.3, 6.16, 10.74], [2.3, 8.62, 10.74], [1.5, 4.93, 12.74], [1.52, 7.38, 12.75], [3.68, 8.62, 12.76], [3.67, 6.16, 12.76], [2.9, 7.38, 14.81], [2.83, 4.93, 14.78], [0.71, 6.16, 14.77], [0.76, 8.61, 14.75], [4.2, 4.93, 16.72], [4.26, 7.39, 16.81], [2.15, 8.64, 16.78], [2.07, 6.17, 16.83], [1.66, 12.32, 6.8], [1.64, 9.85, 6.72], [3.8, 11.07, 6.74], [3.8, 13.57, 6.74], [3.04, 9.85, 8.69], [3.06, 12.32, 8.72], [0.9, 13.54, 8.75], [0.9, 11.09, 8.75], [0.14, 12.32, 10.76], [0.13, 9.86, 10.75], [2.3, 11.08, 10.74], [2.3, 13.55, 10.74], [1.53, 9.85, 12.73], [1.55, 12.32, 12.76], [3.7, 13.55, 12.77], [3.7, 11.09, 12.77], [3.01, 12.32, 14.83], [2.93, 9.85, 14.76], [0.82, 11.09, 14.76], [0.82, 13.55, 14.76], [0.08, 9.87, 16.69], [0.19, 12.32, 16.85], [2.32, 13.57, 16.81], [2.33, 11.07, 16.82], [1.11, 0.51, 29.2], [3.27, 1.99, 29.2], [3.27, 0.51, 27.16], [1.11, 1.99, 27.16], [1.11, 0.51, 25.12], [3.27, 1.99, 25.12], [3.26, 0.51, 23.05], [1.11, 1.99, 23.06], [1.1, 0.52, 20.99], [3.28, 1.99, 20.99], [3.27, 0.53, 18.94], [1.12, 1.99, 18.92], [1.11, 3.47, 29.2], [3.27, 4.95, 29.2], [3.27, 3.47, 27.16], [1.11, 4.95, 27.16], [1.11, 3.47, 25.12], [3.27, 4.95, 25.12], [3.28, 3.47, 23.06], [1.12, 4.95, 23.06], [1.13, 3.47, 21.0], [3.3, 4.95, 21.0], [3.32, 3.47, 18.94], [1.15, 4.95, 18.97], [1.11, 6.42, 29.2], [3.27, 7.9, 29.2], [3.27, 6.42, 27.16], [1.11, 7.9, 27.16], [1.11, 6.42, 25.12], [3.27, 7.9, 25.12], [3.28, 6.42, 23.06], [1.11, 7.9, 23.06], [1.13, 6.43, 21.0], [3.28, 7.9, 20.99], [3.32, 6.42, 18.94], [1.12, 7.91, 18.92], [1.11, 9.38, 29.2], [3.27, 10.86, 29.2], [3.27, 9.38, 27.16], [1.11, 10.86, 27.16], [1.11, 9.38, 25.12], [3.27, 10.86, 25.12], [3.26, 9.38, 23.05], [1.1, 10.86, 23.05], [1.09, 9.38, 20.99], [3.24, 10.86, 20.99], [3.27, 9.37, 18.95], [1.06, 10.87, 18.94], [1.11, 12.34, 29.2], [3.27, 13.82, 29.2], [3.27, 12.34, 27.16], [1.11, 13.82, 27.16], [1.11, 12.34, 25.12], [3.27, 13.82, 25.12], [3.26, 12.34, 23.05], [1.1, 13.82, 23.05], [1.08, 12.34, 20.99], [3.25, 13.81, 20.99], [3.23, 12.34, 18.9], [1.06, 13.8, 18.94]], "largest_force_eV_per_A": 0.039}, "run_times": ["structure search with the learned potential PET-MAD and D3 (132 atoms): 138 s on 16 vCPUs (AMD EPYC).", "r²SCAN+rVV10 relaxation of a slab in our DFT code, 3 runs (60 to 132 atoms): 54 to 2,958 s each on 16 vCPUs (Intel Xeon).", "r²SCAN+rVV10 single point of a slab in our DFT code (132 atoms): 680 s on 60 vCPUs (AMD EPYC).", "r²SCAN+rVV10 single point of a slab in our DFT code, 2 runs (60 to 72 atoms): 33 to 84 s each on 16 vCPUs (Intel Xeon)."]}